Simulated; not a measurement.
{"formula": "Ba(OH)I", "space_group": "Pnma", "property": "doping limits", "method": {"name": "r²SCAN+rVV10 supercells of the charged native defects, at one k-point, corrected for their size, and set against HSE06's band edges", "program": "VASP 6.6.1, with our DFT code for the band edges and the permittivity, and pydefect 0.10.1 for the correction", "known_error": "Where two crystals' limits differed by 0.75 eV or more, the one with the lower value had reached the higher measured carrier density in 26 of 26 p-type pairs, mostly against three oxides, and 36 of 47 n-type ones, and in wide gaps the limits can be too hopeful by 0.7 eV or more."}, "notes": ["A limit is the Fermi level at which the first of these native defects costs nothing, and says nothing of whether a dopant dissolves or is shallow. The growth may be as rich in I as the element is at 0 K, and isn't limited by the hot gas.", "The remaining notes are on the crystal's structure and ground state.", "The gap in r²SCAN+rVV10 is typically 20 to 30% too narrow, by our tests.", "With spin–orbit coupling a gap in r²SCAN+rVV10 is usually too narrow, so it needn't be nearer the real one than the gap without."], "values": {"host_band_gap_eV": 5.27, "p_type_limit_above_valence_band_eV": null, "n_type_limit_below_conduction_band_eV": null, "growth_for_these_limits": "the best for each doping", "are_only_lower_bounds": true}, "structure": {"cell": {"a": 7.981, "b": 4.481, "c": 11.002}, "sites": [["Ba", "4c", 0.1884, 0.25, 0.0813], ["O", "4c", 0.3676, 0.25, 0.4646], ["H", "4c", 0.285, 0.25, 0.4005], ["I", "4c", 0.4695, 0.25, 0.8195]], "relaxed_in": "r²SCAN+rVV10", "starting_structure": "a calculated one from the Materials Project"}, "ground_state": {"method": "r²SCAN+rVV10", "program": "our DFT code", "energy_above_hull_meV_per_atom": 0, "magnetic_order": "none"}, "notes_on_the_results": {"notes": ["The limits are from vacancies of Ba, O, H and I; the vacancy of a whole OH ion; interstitial Ba, O, H and I; the antisites O on Ba, O on H, I on O, I on Ba, I on H, Ba on O, Ba on I, H on O, O on I and H on Ba. Net charges are in brackets, with any spin. With its electrons paired, each is taken at its usual charges, or, if it has none, at growing charges of both signs, up to one that is too great for it, and beyond 4 only as far as its ions' full charges lead. Unpaired electrons are tried where one of those states has a level for them. A listed state needn't be the defect's stable one anywhere in the gap, and at a high charge may include carriers that the host traps beside it. No molecular ion was calculated as an interstitial. The supercell has 64 atoms, and its images lie 12.0 Å apart. There, at one mean-value k-point, away from Γ, VASP relaxed 93 defect structures with PBEsol, and then, with r²SCAN+rVV10, each defect's best at each charge that it held. A relaxation stops, often at its first step in the second functional, once it is predicted to gain under 4 meV more in the first or 8 meV in the second, and that gain is counted. One that runs out of steps may have up to 50 meV left. The size correction (after Kumagai and Oba) uses a static permittivity of 7.2 to 9.9 by axis.", "Aligned by the mean electrostatic potential, HSE06's valence-band top lies 0.43 eV below r²SCAN+rVV10's, and its conduction-band bottom 0.15 eV above r²SCAN+rVV10's, whose gap is 4.70 eV with the supercell's settings. These values leave out spin–orbit coupling, which narrows the ground state's gap by 0.28 eV. HSE06 can make a gap this wide too narrow, and both limits too hopeful. In our tests the limits were up to 0.7 eV too hopeful in main-group oxides and nitrides, and the gaps fell shortest in salts, while those of titanates and a tantalate were about right. The chemical potentials are bounded by the crystal's competing phases, calculated in our DFT code with r²SCAN+rVV10 at 0 K, and by H₂ and O₂ at 1000 K and 1 bar, with free energies from CODATA and the NIST-JANAF tables. Any lower form of its own formula is ignored.", "p-type limit: not settled, since the whole cell rearranged around Ba on I (3+), which might pin first. The structures that did settle put it at 0.79 eV or more, counted from the valence-band top into the gap. With the Fermi level at that value, the OH vacancy (+) and interstitial H (+) cost nothing. This is with chemical potentials, counted from the elements at 0 K, of −5.20 eV for Ba, −1.10 eV for O, −1.27 eV for H and −0.82 eV for I, in equilibrium with O₂ gas at 1000 K and 1 bar and solid Ba(OH)₂ from the Materials Project.", "In that growth, with the Fermi level at the valence-band top, the formation energies, in the order in which the donors would pin it, are −0.79 eV for the OH vacancy (+), −0.79 eV for interstitial H (+), −0.76 eV for the I vacancy (+), 0.32 eV for the O vacancy (2+), 1.02 eV for I on H (2+), 1.58 eV for O on H (2+, spin 1/2), 2.38 eV for I on Ba (3+), 2.95 eV for O on H (3+), 1.98 eV for Ba on I (2+, spin 1/2), 0.99 eV for O on H (+, spin 1), 2.14 eV for I on O (2+, spin 1/2), 1.09 eV for interstitial I (+), 2.36 eV for I on Ba (2+, spin 1/2), 1.39 eV for I on H (+, spin 1/2), 1.60 eV for H on O (+), 1.92 eV for I on O (+), 1.95 eV for I on Ba (+), 2.70 eV for the O vacancy (+, spin 1/2) and 5.87 eV for Ba on I (+, spin 1). Where a defect costs more at a greater charge, by these energies it never takes that charge with the Fermi level in the gap. For interstitial Ba (2+), Ba on O (2+) and Ba on O (4+) there is only a rough estimate from PBEsol, by which each would pin the Fermi level later. Around the OH vacancy (+), its 3 nearest Ba (at first 2.76 to 2.93 Å away) move about 0.2 Å outwards, counted from where the ion's middle was.", "n-type limit: not settled, since the atoms didn't settle around the Ba vacancy (2−) and the whole cell rearranged around one form of interstitial O (2−), O on H (3−) and I on Ba (3−), which might pin first. The structures that did settle put it at 1.39 eV or more, counted from the conduction-band bottom into the gap. With the Fermi level at that value, H on Ba (−) and the H vacancy (−) cost nothing. This is with chemical potentials, counted from the elements at 0 K, of −4.23 eV for Ba, −2.44 eV for O, −0.71 eV for H and −1.01 eV for I, in equilibrium with H₂ gas at 1000 K and 1 bar and solid Ba₄OI₆ from the Materials Project.", "In that growth, with the Fermi level at the conduction-band bottom, the formation energies, in the order in which the acceptors would pin it, are −1.39 eV for H on Ba (−), −1.39 eV for the H vacancy (−), −4.48 eV for O on Ba (4−), −1.98 eV for interstitial O (2−), −1.91 eV for O on Ba (3−, spin 1/2), −0.91 eV for I on H (2−), −0.12 eV for O on I (−), −0.10 eV for O on Ba (2−), 0.17 eV for interstitial H (−), 0.31 eV for interstitial O (−, spin 1/2), 0.52 eV for O on H (−), 0.93 eV for I on H (−, spin 1/2), 1.04 eV for I on Ba (−), 2.90 eV for the I vacancy (2−, spin 1/2), 2.42 eV for the I vacancy (−), 11.24 eV for Ba on I (4−, spin 1/2), 11.82 eV for Ba on O (4−), 9.76 eV for Ba on I (3−, spin 2), 10.07 eV for Ba on O (3−, spin 1/2), 9.12 eV for Ba on I (2−, spin 3/2), 9.25 eV for Ba on O (2−, spin 2), 8.87 eV for Ba on I (−, spin 1) and 8.97 eV for Ba on O (−, spin 1/2). Where a defect costs more at a greater charge, by these energies it never takes that charge with the Fermi level in the gap. For interstitial I (−) and O on Ba (−) there is only a rough estimate from PBEsol, by which each would pin the Fermi level later. H on Ba (−) has 2 O at 1.07 to 1.44 Å, 2 H at 1.63 to 3.19 Å and 1 I at 3.66 Å, where Ba had 3 O at 2.62 Å, 2 H at 3.00 Å and 3 I at 3.66 Å (of which 1 O is now 3.71 Å away and 2 I are now 3.94 to 4.80 Å away), and lies 1.7 Å off the site, and one H atom has moved 1.2 Å towards the defect's site.", "O on Ba (2+) and I on H (4+) are left out, since each doesn't hold that charge here, and takes electrons from the valence band or from distant atoms. I on H (4−) and I on H (3−) are left out, since each doesn't hold that charge here, and gives electrons to the conduction band or to distant atoms. I on Ba (2−) is left out, since it gave no energy, so a limit may in truth lie deeper in the gap. Whether a defect holds a charge was tested only in PBEsol or r²SCAN, so a state that is left out might be held with the Fermi level between r²SCAN's band edge and HSE06's. One of the runs for O on Ba (2+) gave no usable energy, so a cheaper form may have been missed. A hole or an electron in a wide orbital that is made of a band's own states is taken to move with that band's edge from r²SCAN to HSE06. The formation energies above include that change, which is 0.86 eV for O on H (3+), 0.43 eV for O on H (2+, spin 1/2), 0.43 eV for I on O (2+, spin 1/2) and 0.43 eV for I on Ba (2+, spin 1/2)."]}, "run_times": {"this_property": ["Our DFT code, r²SCAN single point, 2 runs (16 atoms): 10 s (30 k-points) and 23 s (108 k-points) on 4 vCPUs (AMD EPYC).", "Our DFT code, r²SCAN single point with band energies (16 atoms, 30 k-points, bands at 66 k-points): 23 s on 16 vCPUs (Intel Xeon).", "Our DFT code, r²SCAN single point with band energies, 2 runs (16 atoms, 30 k-points): 13 s (bands at 6 k-points) and 14 s (bands at 9 k-points) on 4 vCPUs (AMD EPYC).", "Our DFT code, HSE06 single point with band energies (16 atoms, 20 k-points, bands at 2 k-points): 66 s on 16 vCPUs (AMD EPYC).", "Our DFT code, r²SCAN single point with band energies (16 atoms, 72 k-points, bands at 4 k-points): 18 s on 4 vCPUs (Intel Xeon).", "Our DFT code, r²SCAN DFPT Γ-point phonons, permittivity and Born charges with their ground state (16 atoms, 30 k-points, further k-points of its own for the field's response): 44 s on 16 vCPUs (AMD EPYC).", "pydefect, finite-size charge corrections, 145 runs: 1 to 11 s each on 4 vCPUs, summing to 6.6 min.", "Our DFT code, r²SCAN DFPT permittivity and Born charges with their ground state (16 atoms, 30 k-points, further k-points of its own for the field's response): 22 s on 16 vCPUs (AMD EPYC).", "Our DFT code, RPA@r²SCAN dielectric matrix at one q-point with its ground state (16 atoms, 2 k-points, 1,641 empty bands, 150 eV screening cutoff): 38 s on 16 vCPUs (AMD EPYC).", "Our DFT code, DD-RSH-CAM single point (16 atoms, 20 k-points): 2.3 min on 16 vCPUs (Intel Xeon).", "Our DFT code, DD-RSH-CAM's screened stand-in single point with band energies (16 atoms, 20 k-points, bands at 3 k-points): 1.9 min on 16 vCPUs (AMD EPYC).", "Its runs, timed or not, include those on the perfect crystal, and any on an element, but not those behind its hull of competing phases."]}}